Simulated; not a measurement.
{"formula": "CeAcTaN4", "space_group": "Cmcm", "property": "band gap", "method": {"name": "HSE06, without phonons or spin–orbit coupling, but for the values that name the coupling", "program": "dft", "known_error": "In our three tests on gaps that end in an empty f level, HSE06 without spin–orbit coupling lay 0 to 1.1 eV above the measured optical gap."}, "notes": ["The change that spin–orbit coupling makes to the gap is from HSE06 made self-consistent with it.", "Coordinates of k are in the reciprocal axes of the conventional cell."], "values": {"band_gap_eV": 1.28, "gap_type": "direct", "valence_top_at": "zone-boundary point k = (0, 1, 0)", "conduction_bottom_at": "zone-boundary point k = (0, 1, 0)", "least_direct_gap_eV": 1.28, "band_gap_with_spin_orbit_eV": 1.17, "least_direct_gap_with_spin_orbit_eV": 1.17}, "structure": {"cell": {"a": 5.717, "b": 12.938, "c": 5.777}, "sites": [["Ce", "4c", 0, 0.1024, 0.25], ["Ac", "4c", 0, 0.392, 0.25], ["Ta", "4c", 0, 0.7355, 0.25], ["N", "4c", 0, 0.5868, 0.25], ["N", "4c", 0, 0.9415, 0.25], ["N", "8d", 0.25, 0.25, 0]], "relaxed_in": "r²SCAN", "starting_structure": "a calculated one from the Alexandria database"}, "ground_state": {"method": "r²SCAN", "program": "dft", "energy_above_hull_meV_per_atom": 53, "band_gap_eV": 0.59, "band_gap_with_spin_orbit_eV": 0.48, "magnetic_order": "none"}, "run_times": {"this_property": ["HSE06 single point with band energies (14 atoms, 90 k-points, bands at 8 k-points): 11 min on 32 vCPUs (Intel Xeon).", "HSE06 single point with band energies (14 atoms, 3×3×3 k-mesh, bands at 1 k-point): 2.2 min on 16 vCPUs (Intel Xeon).", "HSE06+SOC single point with band energies (14 atoms, 3×3×3 k-mesh, bands at 1 k-point): 6.8 min on 32 vCPUs (Intel Xeon).", "Together these used 9.9 vCPU-hours."]}}